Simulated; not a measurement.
{"formula": "IrSb3", "space_group": "Im-3", "property": "relaxed structure and ground state", "method": {"name": "optB86b-vdW", "program": "VASP 6.6.1", "in_general": "The crystal is relaxed with density functional theory in VASP, a plane-wave PAW code, using optB86b-vdW, a nonlocal van der Waals functional, with spin. DFT starts from a learned potential's guess (PET-MAD or PET-OMat) where that lies near the starting structure, and from the starting structure too where the guess goes far. A few collinear magnetic orders are tried wherever a moment survives, and the relaxation keeps the starting symmetry unless such an order lowers it. All this is at 0 K, for perfectly ordered crystals, without zero-point energy, spin–orbit coupling or a Hubbard U. VASP gives the energies, forces and stresses, and our own optimiser moves the atoms and the cell, with the stress corrected for the finite cutoff."}, "structure": {"cell": {"a": 9.347}, "sites": [["Ir", "8c", 0.25, 0.25, 0.25], ["Sb", "24g", 0, 0.1537, 0.3398]], "relaxed_in": "optB86b-vdW", "starting_structure": "a measured one from the Crystallography Open Database", "before_relaxation": {"space_group": "Im-3", "cell": {"a": 9.249}, "sites": [["Ir", "8c", 0.25, 0.25, 0.25], ["Sb", "24g", 0, 0.157, 0.343]]}}, "values": {"volume_Å3_per_atom": 25.52, "density_g_per_cm3": 9.07, "formation_energy_eV_per_atom": -0.29, "band_gap_eV": 0.0, "magnetic_order": "none"}, "measured": ["Measured at an unlisted temperature: a = 9.249 Å (Kjekshus and Pedersen, Acta Crystallographica 14, 1065, 1961; COD 2310426). The relaxed volume is 3.2% larger. In the measured cell, the relaxed fractional coordinates put every atom within 0.05 Å of its measured place."], "notes_on_the_results": {"notes": ["Relaxed IrSb₃: space group Im-3, 16 atoms in the primitive cell, 25.52 Å³ per atom, 9.07 g/cm³", "Neighbours: Ir has 6 Sb at 2.64 Å [octahedron, angles 85 to 95°]. Sb has 2 Ir at 2.64 Å and 2 Sb at 2.87 and 2.99 Å.", "Formation energy: −0.290 eV per atom, from fcc Ir (space group Fm-3m) and rhombohedral Sb (space group R-3m).", "Magnetism: no moments survive from a start with parallel spins.", "Band gap (optB86b-vdW): none, or under 0.05 eV, as the valence and conduction bands touch or nearly do. The density of states at the Fermi level, averaged over about 0.1 eV, is under 0.02 per eV per atom."]}, "run_times": {"this_calculation": ["VASP, optB86b-vdW single point, 2 runs (16 atoms): 89 s (3×3×3 k-mesh, spin-polarised, light settings) and 3.0 min (5×5×5 k-mesh) on 32 vCPUs (AMD EPYC).", "The learned potential PET-OMat, finite-difference Hessian to precondition DFT's relaxation (16 atoms): 10 s on 4 vCPUs (AMD EPYC).", "VASP, optB86b-vdW relaxation (16 atoms, 4×4×4 k-mesh, 3 steps): 6.4 min on 32 vCPUs (AMD EPYC).", "VASP, optB86b-vdW single point with band energies (16 atoms, 5×5×5 k-mesh, bands at 85 k-points): 9.5 min on 32 vCPUs (AMD EPYC).", "Together these used 11 vCPU-hours."]}}